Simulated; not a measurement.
{"series": "Capture at the (0/-1) level of defects on a site of Zr in monoclinic ZrO₂", "what_changes": "the atom that is put in", "about": "These values are gathered from the members' own records, and the series may have further members that aren't given here. A pair of members is compared in the methods that have both. The methods disagree on it if two put it in opposite orders, each by more than any stated margin, and it's otherwise too close to tell if one is within that margin. Signs are counted likewise. A percentage is null where the mean size is within the margin. Agreement between methods doesn't show that they're right.", "quantities": [{"quantity": "the level above the valence band, in eV", "methods_and_checks": ["DFT, in supercells of 120 to 224 sites, with the screened hybrid HSE06, r²SCAN with 1/ε∞ of exact exchange (DD-r²SCAN), the middle-range hybrid HISS and plain r²SCAN. Each has its own band edges and its own curves, along the line between the two charges' minima. A small v is a vacancy. HSE06's levels passed their lab check, missing 55 measured ones, mostly in Si, Ge and GaN, by 0.13 eV on average (10% of the gap), while HISS's and r²SCAN's failed it. HSE06's differences within a host missed by 0.14 eV, nearly their own mean size, its only three in oxides were about 0.4 eV too shallow, and no gate oxide or silicon nitride was checked."], "members": [{"member": "v_Zr", "note": "Its own record has further notes.", "DD-r²SCAN": 2.19, "r²SCAN": 1.12}, {"member": "Li_Zr", "DD-r²SCAN": 1.93}, {"member": "Mg_Zr", "note": "-1 is never the stable charge. Its own record has further notes.", "HSE06": 1.74, "DD-r²SCAN": 1.85, "r²SCAN": 0.76}, {"member": "Al_Zr", "note": "Its own record has further notes. The search for starts, in HSE06 or r²SCAN, met a state well under its own lowest Al_Zr(0), at this charge or another, in which the host had rearranged further or another defect had formed. That state wasn't taken as a start.", "HSE06": 0.95, "DD-r²SCAN": 1.39}, {"member": "Ca_Zr", "note": "-1 is never the stable charge. Its own record has further notes.", "HISS": 2.15, "r²SCAN": 0.73}, {"member": "Sc_Zr", "note": "Its own record has further notes. The search for starts, in HSE06 or r²SCAN, met a state well under its own lowest Sc_Zr(0), at this charge or another, in which the host had rearranged further or another defect had formed. That state wasn't taken as a start.", "HSE06": 0.62, "DD-r²SCAN": 1.04, "HISS": 1.17, "r²SCAN": 0.08}, {"member": "Ti_Zr", "HSE06": 3.73, "DD-r²SCAN": 4.01, "HISS": 3.89, "r²SCAN": 3.34}, {"member": "V_Zr", "note": "Its own record has further notes.", "HSE06": 2.49, "DD-r²SCAN": 2.66, "HISS": 2.63}, {"member": "Cr_Zr", "HSE06": 1.54, "HISS": 1.66}, {"member": "Mn_Zr", "HSE06": 1.88, "HISS": 2.04, "r²SCAN": 1.79}, {"member": "Fe_Zr", "note": "Its own record has further notes.", "HSE06": 0.79, "DD-r²SCAN": 0.99, "HISS": 0.93, "r²SCAN": 0.69}, {"member": "Co_Zr", "DD-r²SCAN": 1.34, "HISS": 1.47}, {"member": "Ni_Zr", "note": "Its own record has further notes.", "DD-r²SCAN": 1.49, "r²SCAN": 0.35}, {"member": "Cu_Zr", "note": "Its own record has further notes.", "HSE06": 1.08, "DD-r²SCAN": 1.49, "HISS": 1.64}, {"member": "Zn_Zr", "note": "-1 is never the stable charge. Its own record has further notes.", "DD-r²SCAN": 1.93, "HISS": 2.28, "r²SCAN": 0.79}, {"member": "Ga_Zr", "note": "Its own record has further notes. The search for starts, in HSE06 or r²SCAN, met a state well under its own lowest Ga_Zr(0), at this charge or another, in which the host had rearranged further or another defect had formed. That state wasn't taken as a start.", "HSE06": 0.82, "HISS": 1.41}, {"member": "Ge_Zr", "note": "-1 is never the stable charge.", "HSE06": 4.0, "DD-r²SCAN": 4.38, "HISS": 4.6, "r²SCAN": 3.24}, {"member": "As_Zr", "note": "0 is never the stable charge."}, {"member": "Y_Zr", "note": "Its own record has further notes. The search for starts, in HSE06 or r²SCAN, met a state well under its own lowest Y_Zr(0), at this charge or another, in which the host had rearranged further or another defect had formed. That state wasn't taken as a start.", "HSE06": 0.52, "DD-r²SCAN": 0.93}, {"member": "Nb_Zr", "HSE06": 4.46, "DD-r²SCAN": 4.76, "HISS": 4.98, "r²SCAN": 3.71}, {"member": "Mo_Zr", "HSE06": 3.9, "DD-r²SCAN": 4.16, "HISS": 4.32}, {"member": "Tc_Zr", "HSE06": 3.9, "DD-r²SCAN": 4.36, "HISS": 4.35, "r²SCAN": 3.34}, {"member": "Ru_Zr", "HSE06": 2.77, "DD-r²SCAN": 3.14, "HISS": 3.14, "r²SCAN": 2.25}, {"member": "Rh_Zr", "DD-r²SCAN": 2.15, "HISS": 2.14, "r²SCAN": 1.34}, {"member": "Pd_Zr", "DD-r²SCAN": 2.53, "HISS": 2.59, "r²SCAN": 1.78}, {"member": "Ag_Zr", "note": "0 is never the stable charge. Its own record has further notes.", "HSE06": 1.08, "DD-r²SCAN": 1.5, "HISS": 1.64, "r²SCAN": 0.39}, {"member": "Cd_Zr", "note": "-1 is never the stable charge. Its own record has further notes.", "DD-r²SCAN": 1.84, "HISS": 2.21, "r²SCAN": 0.66}, {"member": "In_Zr", "note": "Its own record has further notes. The search for starts, in HSE06 or r²SCAN, met a state well under its own lowest In_Zr(0), at this charge or another, in which the host had rearranged further or another defect had formed. That state wasn't taken as a start.", "HSE06": 0.63, "DD-r²SCAN": 0.99, "r²SCAN": 0.08}, {"member": "Sn_Zr", "note": "-1 is never the stable charge.", "HSE06": 4.63, "DD-r²SCAN": 5.16, "HISS": 5.42, "r²SCAN": 3.9}, {"member": "Sb_Zr", "note": "0 is never the stable charge.", "HSE06": 2.79, "DD-r²SCAN": 3.23, "HISS": 3.36, "r²SCAN": 2.19}, {"member": "Ba_Zr", "note": "-1 is never the stable charge. Its own record has further notes.", "HSE06": 1.76, "DD-r²SCAN": 1.98}, {"member": "La_Zr", "note": "Its own record has further notes. The search for starts, in HSE06 or r²SCAN, met a state well under its own lowest La_Zr(0), at this charge or another, in which the host had rearranged further or another defect had formed. That state wasn't taken as a start."}, {"member": "W_Zr", "HSE06": 4.82, "DD-r²SCAN": 5.15, "HISS": 5.39, "r²SCAN": 4.14}, {"member": "Re_Zr", "HSE06": 4.64, "DD-r²SCAN": 5.08, "HISS": 5.24, "r²SCAN": 3.89}, {"member": "Os_Zr", "HSE06": 3.56, "DD-r²SCAN": 3.93, "HISS": 4.09, "r²SCAN": 2.88}, {"member": "Ir_Zr", "HSE06": 2.6, "DD-r²SCAN": 2.97, "HISS": 3.1}, {"member": "Pt_Zr", "note": "-1 is never the stable charge.", "HSE06": 3.34, "DD-r²SCAN": 3.62, "HISS": 3.83, "r²SCAN": 2.71}, {"member": "Au_Zr", "note": "0 is never the stable charge.", "HSE06": 1.11}, {"member": "Pb_Zr", "note": "-1 is never the stable charge.", "HSE06": 3.23, "DD-r²SCAN": 3.63, "HISS": 3.89, "r²SCAN": 2.48}, {"member": "Bi_Zr", "note": "0 is never the stable charge.", "HSE06": 1.85, "DD-r²SCAN": 2.23, "HISS": 2.33}]}, {"quantity": "the mean of the two charges' relaxation energies, in eV", "methods_and_checks": ["DFT, in supercells of 120 to 224 sites, with the screened hybrid HSE06, r²SCAN with 1/ε∞ of exact exchange (DD-r²SCAN), the middle-range hybrid HISS and plain r²SCAN. Each has its own band edges and its own curves, along the line between the two charges' minima. A small v is a vacancy. These missed their lab check: 20 in HSE06, mostly in GaN, were too large by 0.17 eV on average (53% of their mean), as an offset and not a factor, though changes within a host were good to 28%."], "members": [{"member": "v_Zr", "note": "Its own record has further notes. HSE06's, DD-r²SCAN's, HISS's and r²SCAN's rest on an extended curve.", "HSE06": 3.27, "DD-r²SCAN": 3.42, "HISS": 3.85, "r²SCAN": 2.6}, {"member": "Li_Zr", "note": "r²SCAN's rests on an extended curve.", "HSE06": 1.51}, {"member": "Mg_Zr", "note": "-1 is never the stable charge. Its own record has further notes. HSE06's, DD-r²SCAN's, HISS's and r²SCAN's rest on an extended curve.", "HSE06": 3.45, "DD-r²SCAN": 3.48, "HISS": 4.17}, {"member": "Al_Zr", "note": "Its own record has further notes. HSE06's, DD-r²SCAN's and r²SCAN's rest on an extended curve.", "HSE06": 1.31, "DD-r²SCAN": 1.43, "HISS": 1.58}, {"member": "Ca_Zr", "note": "-1 is never the stable charge. Its own record has further notes. HSE06's and HISS's rest on an extended curve.", "HSE06": 3.33, "HISS": 3.92}, {"member": "Sc_Zr", "note": "Its own record has further notes. HSE06's, DD-r²SCAN's, HISS's and r²SCAN's rest on an extended curve.", "r²SCAN": 0.31}, {"member": "Ti_Zr", "note": "r²SCAN's rests on an extended curve.", "HSE06": 1.04, "DD-r²SCAN": 1.07, "HISS": 1.16}, {"member": "V_Zr", "note": "Its own record has further notes.", "HSE06": 1.29, "DD-r²SCAN": 1.33, "HISS": 1.41, "r²SCAN": 1.0}, {"member": "Cr_Zr"}, {"member": "Mn_Zr", "HSE06": 1.31, "DD-r²SCAN": 1.34, "HISS": 1.43, "r²SCAN": 1.17}, {"member": "Fe_Zr", "note": "Its own record has further notes. HSE06's and r²SCAN's rest on an extended curve."}, {"member": "Co_Zr", "note": "HSE06's and DD-r²SCAN's rest on an extended curve.", "DD-r²SCAN": 1.3, "HISS": 1.45}, {"member": "Ni_Zr", "note": "Its own record has further notes. HSE06's, DD-r²SCAN's and r²SCAN's rest on an extended curve. In DD-r²SCAN and r²SCAN Ni_Zr(-1) changes its electronic state on the way to the conduction band, probably as its remaining hole hops to the carrier's atom.", "HSE06": 1.29, "DD-r²SCAN": 1.38, "HISS": 1.49}, {"member": "Cu_Zr", "note": "Its own record has further notes. HSE06's and r²SCAN's rest on an extended curve.", "DD-r²SCAN": 1.41, "HISS": 1.54}, {"member": "Zn_Zr", "note": "-1 is never the stable charge. Its own record has further notes. HSE06's, HISS's and r²SCAN's rest on an extended curve. In HSE06, DD-r²SCAN and HISS the relaxation energy of Zn_Zr(0) is from a calculated point that the curves leave out, where the carrier has partly spread.", "HSE06": 3.39, "DD-r²SCAN": 3.41, "HISS": 4.09}, {"member": "Ga_Zr", "note": "Its own record has further notes. HSE06's, DD-r²SCAN's and r²SCAN's rest on an extended curve.", "HSE06": 1.26, "DD-r²SCAN": 1.39}, {"member": "Ge_Zr", "note": "-1 is never the stable charge. HSE06's, DD-r²SCAN's, HISS's and r²SCAN's rest on an extended curve.", "HSE06": 1.8, "r²SCAN": 1.57}, {"member": "As_Zr", "note": "0 is never the stable charge.", "HSE06": 1.15, "HISS": 1.34, "r²SCAN": 0.95}, {"member": "Y_Zr", "note": "Its own record has further notes. HSE06's, DD-r²SCAN's and HISS's rest on an extended curve.", "HSE06": 1.15}, {"member": "Nb_Zr", "note": "r²SCAN's rests on an extended curve.", "HISS": 0.99, "r²SCAN": 0.69}, {"member": "Mo_Zr", "note": "r²SCAN's rests on an extended curve.", "HSE06": 1.33}, {"member": "Tc_Zr", "HISS": 0.93, "r²SCAN": 0.71}, {"member": "Ru_Zr"}, {"member": "Rh_Zr", "HSE06": 0.82, "r²SCAN": 0.73}, {"member": "Pd_Zr", "HISS": 1.36}, {"member": "Ag_Zr", "note": "0 is never the stable charge. Its own record has further notes. HSE06's and r²SCAN's rest on an extended curve.", "DD-r²SCAN": 1.4, "HISS": 1.52, "r²SCAN": 1.11}, {"member": "Cd_Zr", "note": "-1 is never the stable charge. Its own record has further notes. HSE06's, DD-r²SCAN's, HISS's and r²SCAN's rest on an extended curve.", "HSE06": 3.3, "DD-r²SCAN": 3.42, "HISS": 3.98}, {"member": "In_Zr", "note": "Its own record has further notes. HSE06's, DD-r²SCAN's, HISS's and r²SCAN's rest on an extended curve.", "HSE06": 1.33, "HISS": 1.45}, {"member": "Sn_Zr", "note": "-1 is never the stable charge. HSE06's, DD-r²SCAN's, HISS's and r²SCAN's rest on an extended curve.", "HSE06": 1.11, "DD-r²SCAN": 1.15, "HISS": 1.3}, {"member": "Sb_Zr", "note": "0 is never the stable charge.", "HISS": 1.3}, {"member": "Ba_Zr", "note": "-1 is never the stable charge. Its own record has further notes. HSE06's, HISS's and r²SCAN's rest on an extended curve. In r²SCAN the relaxation energy of Ba_Zr(0) is from a calculated point that the curves leave out, where the carrier has partly spread.", "HSE06": 3.11, "DD-r²SCAN": 3.14, "HISS": 3.6}, {"member": "La_Zr", "note": "Its own record has further notes. HSE06's, DD-r²SCAN's and r²SCAN's rest on an extended curve.", "HSE06": 1.34, "DD-r²SCAN": 1.41, "HISS": 1.54}, {"member": "W_Zr", "note": "HSE06's, DD-r²SCAN's, HISS's and r²SCAN's rest on an extended curve.", "DD-r²SCAN": 1.35, "r²SCAN": 1.08}, {"member": "Re_Zr", "note": "r²SCAN's rests on an extended curve.", "DD-r²SCAN": 0.81}, {"member": "Os_Zr", "HISS": 0.93, "r²SCAN": 0.74}, {"member": "Ir_Zr", "HSE06": 0.82, "r²SCAN": 0.76}, {"member": "Pt_Zr", "note": "-1 is never the stable charge.", "HSE06": 1.45, "DD-r²SCAN": 1.5}, {"member": "Au_Zr", "note": "0 is never the stable charge. HSE06's and r²SCAN's rest on an extended curve.", "DD-r²SCAN": 1.41, "HISS": 1.52}, {"member": "Pb_Zr", "note": "-1 is never the stable charge."}, {"member": "Bi_Zr", "note": "0 is never the stable charge.", "DD-r²SCAN": 0.93, "r²SCAN": 0.78}]}, {"quantity": "the classical barrier to capturing an electron, in eV, where the level is in the gap and the curves give one under 2.5", "methods_and_checks": ["DFT, in supercells of 120 to 224 sites, with the screened hybrid HSE06, r²SCAN with 1/ε∞ of exact exchange (DD-r²SCAN), the middle-range hybrid HISS and plain r²SCAN. Each has its own band edges and its own curves, along the line between the two charges' minima. A small v is a vacancy. These missed their lab check: half of 16 in HSE06 were 0.12 to 2.3 eV where the measured activation energy is under 0.09, so a high one doesn't show that the real capture is slow."], "members": [{"member": "v_Zr", "note": "Its own record has further notes. HSE06's, DD-r²SCAN's, HISS's and r²SCAN's rest on an extended curve.", "HSE06": 0.08, "DD-r²SCAN": 0.03, "r²SCAN": 0.04}, {"member": "Li_Zr"}, {"member": "Mg_Zr", "note": "-1 is never the stable charge. Its own record has further notes. HSE06's, DD-r²SCAN's, HISS's and r²SCAN's rest on an extended curve.", "HSE06": 0.03, "DD-r²SCAN": 0.0, "HISS": 0.06, "r²SCAN": 0.02}, {"member": "Al_Zr", "note": "Its own record has further notes."}, {"member": "Ca_Zr", "note": "-1 is never the stable charge. Its own record has further notes. HSE06's and HISS's rest on an extended curve.", "HSE06": 0.04, "HISS": 0.05}, {"member": "Sc_Zr", "note": "Its own record has further notes."}, {"member": "Ti_Zr", "note": "r²SCAN's rests on an extended curve.", "HSE06": 0.06, "r²SCAN": 0.0}, {"member": "V_Zr", "note": "Its own record has further notes. HSE06's, DD-r²SCAN's and HISS's rest on an extended curve."}, {"member": "Cr_Zr", "DD-r²SCAN": 1.66, "HISS": 1.55, "r²SCAN": 0.74}, {"member": "Mn_Zr", "note": "HSE06's, DD-r²SCAN's, HISS's and r²SCAN's rest on an extended curve."}, {"member": "Fe_Zr", "note": "Its own record has further notes. r²SCAN's rests on an extended curve."}, {"member": "Co_Zr", "note": "HSE06's, DD-r²SCAN's and HISS's rest on an extended curve."}, {"member": "Ni_Zr", "note": "Its own record has further notes. HSE06's, DD-r²SCAN's, HISS's and r²SCAN's rest on an extended curve. In DD-r²SCAN and r²SCAN Ni_Zr(-1) changes its electronic state on the way to the conduction band, probably as its remaining hole hops to the carrier's atom."}, {"member": "Cu_Zr", "note": "Its own record has further notes. HSE06's and DD-r²SCAN's rest on an extended curve."}, {"member": "Zn_Zr", "note": "-1 is never the stable charge. Its own record has further notes. HSE06's, DD-r²SCAN's, HISS's and r²SCAN's rest on an extended curve.", "HSE06": 0.03, "DD-r²SCAN": 0.0, "HISS": 0.05, "r²SCAN": 0.02}, {"member": "Ga_Zr", "note": "Its own record has further notes."}, {"member": "Ge_Zr", "note": "-1 is never the stable charge. HSE06's, DD-r²SCAN's, HISS's and r²SCAN's rest on an extended curve.", "HSE06": 0.04, "DD-r²SCAN": 0.01, "HISS": 0.07, "r²SCAN": 0.08}, {"member": "As_Zr", "note": "0 is never the stable charge."}, {"member": "Y_Zr", "note": "Its own record has further notes."}, {"member": "Nb_Zr", "note": "DD-r²SCAN's, HISS's and r²SCAN's rest on an extended curve.", "HSE06": 0.0, "DD-r²SCAN": 0.04, "HISS": 0.01, "r²SCAN": 0.02}, {"member": "Mo_Zr", "note": "DD-r²SCAN's, HISS's and r²SCAN's rest on an extended curve.", "HSE06": 0.0, "DD-r²SCAN": 0.04, "HISS": 0.02, "r²SCAN": 0.02}, {"member": "Tc_Zr", "note": "DD-r²SCAN's and r²SCAN's rest on an extended curve.", "r²SCAN": 0.01}, {"member": "Ru_Zr", "note": "DD-r²SCAN's and r²SCAN's rest on an extended curve."}, {"member": "Rh_Zr"}, {"member": "Pd_Zr", "note": "HSE06's, DD-r²SCAN's, HISS's and r²SCAN's rest on an extended curve."}, {"member": "Ag_Zr", "note": "0 is never the stable charge. Its own record has further notes. HSE06's and r²SCAN's rest on an extended curve."}, {"member": "Cd_Zr", "note": "-1 is never the stable charge. Its own record has further notes. HSE06's, DD-r²SCAN's, HISS's and r²SCAN's rest on an extended curve.", "HSE06": 0.03, "DD-r²SCAN": 0.0, "HISS": 0.04, "r²SCAN": 0.01}, {"member": "In_Zr", "note": "Its own record has further notes."}, {"member": "Sn_Zr", "note": "-1 is never the stable charge. HSE06's, DD-r²SCAN's, HISS's and r²SCAN's rest on an extended curve.", "HSE06": 0.03, "DD-r²SCAN": 0.0, "HISS": 0.04, "r²SCAN": 0.09}, {"member": "Sb_Zr", "note": "0 is never the stable charge."}, {"member": "Ba_Zr", "note": "-1 is never the stable charge. Its own record has further notes. HSE06's, DD-r²SCAN's, HISS's and r²SCAN's rest on an extended curve.", "HSE06": 0.01, "DD-r²SCAN": 0.0, "HISS": 0.02, "r²SCAN": 0.0}, {"member": "La_Zr", "note": "Its own record has further notes."}, {"member": "W_Zr", "note": "DD-r²SCAN's, HISS's and r²SCAN's rest on an extended curve.", "DD-r²SCAN": 0.05}, {"member": "Re_Zr", "note": "DD-r²SCAN's and r²SCAN's rest on an extended curve.", "HSE06": 0.0, "DD-r²SCAN": 0.01, "HISS": 0.0, "r²SCAN": 0.05}, {"member": "Os_Zr"}, {"member": "Ir_Zr"}, {"member": "Pt_Zr", "note": "-1 is never the stable charge. HSE06's, DD-r²SCAN's, HISS's and r²SCAN's rest on an extended curve.", "HSE06": 0.08, "r²SCAN": 0.02}, {"member": "Au_Zr", "note": "0 is never the stable charge. r²SCAN's rests on an extended curve."}, {"member": "Pb_Zr", "note": "-1 is never the stable charge. DD-r²SCAN's rests on an extended curve."}, {"member": "Bi_Zr", "note": "0 is never the stable charge."}]}, {"quantity": "the classical barrier to capturing a hole, in eV, where the level is in the gap and the curves give one under 2.5", "methods_and_checks": ["DFT, in supercells of 120 to 224 sites, with the screened hybrid HSE06, r²SCAN with 1/ε∞ of exact exchange (DD-r²SCAN), the middle-range hybrid HISS and plain r²SCAN. Each has its own band edges and its own curves, along the line between the two charges' minima. A small v is a vacancy. These missed their lab check: half of 16 in HSE06 were 0.12 to 2.3 eV where the measured activation energy is under 0.09, so a high one doesn't show that the real capture is slow."], "members": [{"member": "v_Zr", "note": "Its own record has further notes.", "HSE06": 0.06, "DD-r²SCAN": 0.03, "HISS": 0.05}, {"member": "Li_Zr", "note": "HSE06's, DD-r²SCAN's, HISS's and r²SCAN's rest on an extended curve.", "HSE06": 0.01, "DD-r²SCAN": 0.05, "HISS": 0.03, "r²SCAN": 0.02}, {"member": "Mg_Zr", "note": "-1 is never the stable charge. Its own record has further notes."}, {"member": "Al_Zr", "note": "Its own record has further notes. HSE06's, DD-r²SCAN's, HISS's and r²SCAN's rest on an extended curve.", "HSE06": 0.02, "DD-r²SCAN": 0.0, "HISS": 0.0, "r²SCAN": 0.07}, {"member": "Ca_Zr", "note": "-1 is never the stable charge. Its own record has further notes."}, {"member": "Sc_Zr", "note": "Its own record has further notes. HSE06's, DD-r²SCAN's, HISS's and r²SCAN's rest on an extended curve.", "HSE06": 0.05, "DD-r²SCAN": 0.0, "HISS": 0.01, "r²SCAN": 0.04}, {"member": "Ti_Zr"}, {"member": "V_Zr", "note": "Its own record has further notes. HSE06's, DD-r²SCAN's, HISS's and r²SCAN's rest on an extended curve."}, {"member": "Cr_Zr", "note": "r²SCAN's rests on an extended curve.", "HSE06": 0.07, "HISS": 0.08, "r²SCAN": 0.03}, {"member": "Mn_Zr", "note": "DD-r²SCAN's rests on an extended curve."}, {"member": "Fe_Zr", "note": "Its own record has further notes. HSE06's, DD-r²SCAN's and r²SCAN's rest on an extended curve.", "HSE06": 0.01, "DD-r²SCAN": 0.01, "HISS": 0.0, "r²SCAN": 0.01}, {"member": "Co_Zr", "note": "HSE06's and DD-r²SCAN's rest on an extended curve.", "HSE06": 0.01, "DD-r²SCAN": 0.0, "HISS": 0.0}, {"member": "Ni_Zr", "note": "Its own record has further notes. HSE06's, DD-r²SCAN's, HISS's and r²SCAN's rest on an extended curve.", "HSE06": 0.01, "DD-r²SCAN": 0.0, "HISS": 0.0, "r²SCAN": 0.08}, {"member": "Cu_Zr", "note": "Its own record has further notes. HSE06's, DD-r²SCAN's, HISS's and r²SCAN's rest on an extended curve.", "HSE06": 0.01, "DD-r²SCAN": 0.01, "HISS": 0.0, "r²SCAN": 0.08}, {"member": "Zn_Zr", "note": "-1 is never the stable charge. Its own record has further notes. DD-r²SCAN's and r²SCAN's rest on an extended curve."}, {"member": "Ga_Zr", "note": "Its own record has further notes. HSE06's, DD-r²SCAN's, HISS's and r²SCAN's rest on an extended curve.", "HSE06": 0.03, "DD-r²SCAN": 0.0, "HISS": 0.01}, {"member": "Ge_Zr", "note": "-1 is never the stable charge."}, {"member": "As_Zr", "note": "0 is never the stable charge. r²SCAN's rests on an extended curve.", "r²SCAN": 0.05}, {"member": "Y_Zr", "note": "Its own record has further notes. HSE06's, DD-r²SCAN's and HISS's rest on an extended curve.", "HSE06": 0.07, "DD-r²SCAN": 0.02, "HISS": 0.02}, {"member": "Nb_Zr", "note": "HSE06's is over 2.5."}, {"member": "Mo_Zr", "note": "HSE06's, DD-r²SCAN's, HISS's and r²SCAN's rest on an extended curve."}, {"member": "Tc_Zr", "note": "HSE06's is over 2.5."}, {"member": "Ru_Zr", "note": "HSE06's, DD-r²SCAN's, HISS's and r²SCAN's rest on an extended curve."}, {"member": "Rh_Zr", "note": "HSE06's, DD-r²SCAN's and HISS's rest on an extended curve.", "DD-r²SCAN": 0.74}, {"member": "Pd_Zr"}, {"member": "Ag_Zr", "note": "0 is never the stable charge. Its own record has further notes. HSE06's, DD-r²SCAN's, HISS's and r²SCAN's rest on an extended curve.", "HSE06": 0.01, "DD-r²SCAN": 0.01, "HISS": 0.01, "r²SCAN": 0.09}, {"member": "Cd_Zr", "note": "-1 is never the stable charge. Its own record has further notes. r²SCAN's rests on an extended curve."}, {"member": "In_Zr", "note": "Its own record has further notes. HSE06's, DD-r²SCAN's, HISS's and r²SCAN's rest on an extended curve.", "HSE06": 0.07, "DD-r²SCAN": 0.0, "HISS": 0.01, "r²SCAN": 0.04}, {"member": "Sn_Zr", "note": "-1 is never the stable charge. HSE06's is over 2.5."}, {"member": "Sb_Zr", "note": "0 is never the stable charge."}, {"member": "Ba_Zr", "note": "-1 is never the stable charge. Its own record has further notes.", "DD-r²SCAN": 0.05, "HISS": 0.06}, {"member": "La_Zr", "note": "Its own record has further notes. HSE06's, DD-r²SCAN's and r²SCAN's rest on an extended curve.", "HSE06": 0.03, "DD-r²SCAN": 0.0, "HISS": 0.01}, {"member": "W_Zr", "note": "HSE06's is over 2.5."}, {"member": "Re_Zr", "note": "HSE06's is over 2.5."}, {"member": "Os_Zr", "note": "HSE06's and r²SCAN's rest on an extended curve."}, {"member": "Ir_Zr", "note": "HSE06's, DD-r²SCAN's, HISS's and r²SCAN's rest on an extended curve."}, {"member": "Pt_Zr", "note": "-1 is never the stable charge."}, {"member": "Au_Zr", "note": "0 is never the stable charge. HSE06's, DD-r²SCAN's, HISS's and r²SCAN's rest on an extended curve.", "HSE06": 0.0, "DD-r²SCAN": 0.01, "HISS": 0.01, "r²SCAN": 0.08}, {"member": "Pb_Zr", "note": "-1 is never the stable charge."}, {"member": "Bi_Zr", "note": "0 is never the stable charge."}]}]}